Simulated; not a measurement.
{"kind": "the pinning of a ferroelectric domain wall by a point defect", "material": "PbTiO₃", "phase": "the tetragonal perovskite (P4mm), whose non-polar parent is cubic", "condition": "on its own relaxed lattice", "wall": "head-to-tail 90° wall on (101)", "defect": "Sc in place of Ti, with a charge of −1", "site": "at (0.5, 0.5, 0.5) of the non-polar parent's cell", "method": "Plane-wave PAW DFT at 0 K, with no applied field and no zero-point energy, in our DFT code, whose builds are named with the runs below. The main method is r²SCAN+rVV10, on whose forces the structures were relaxed. The periodic cell has 260 sites and two walls, and is 37 Å long. Its vectors are held at the clean cell's for each place. The defect repeats every 9.6 Å along the wall, one to 89 Å², and every energy is for that area. A uniform background balances its charge, with no correction. Its images make a charged sheet, whose field can attract a wall that is more polarisable than a domain. One wall was put at 7 places, 1.4 Å apart. At each, the defect began on its own site, wherever the switching had carried that, and its diffusion wasn't searched. Deep in a domain the defect lies 10.0 Å or more from either wall. Each time DFT relaxed it, the learned potential PET-MAD then relaxed 11 shaken copies, and DFT tried the lowest other forms that it found, and those from the wall's other places, if any. These walls slide easily, so each was held in place by one weighted sum of the polar shifts about it, with steps that PET-MAD proposed, and the barriers are read from those seven energies, which makes them lower bounds. At the lowest place the wall was then let go. The values in r²SCAN, PBEsol, LDA and HSE06 are single points on the main method's structures, which tend to agree better than separate relaxations would. In one test such points' barriers in the LDA and HSE06 changed by 15 mJ/m² with the cell's length, which is more than this wall's whole barrier, so those aren't given. Our DFT code's energies are on a shifted 2×2×1 k-mesh, at a cutoff of 540 eV (510 in HSE06). Its search for lower electronic states was on for each of those points, which were closed shells, without spin.", "numerical_checks": "For 55 cases in AlN, GaN and ZnO, a cell of 1.5 or 2 times the area, with longer columns, changed 54 bindings by 0.012 eV on average (7% of their mean size, and 0.15 eV at most, though some under 0.04 eV rose by half or more), and one by 0.22 eV, or 46% (GaN's N vacancy with a charge of +3, which took another form in the wider cell). But the barrier through the defect, less the clean wall's, fell in 46 of the 47 that have one, on average by about 100% of its mean size, and in nine enough to change its sign. For three defects in PbTiO₃, at 2.25 times the area, those two changes were 27% and 87%. For six at HfO₂'s Pbca wall, at twice the area, they were 7% and 104%, and for a charged vacancy the second changed sign. At another of HfO₂'s (010) walls three bindings fell by 8 to 38%, most for a charged vacancy that had held the wall partway through a step. So barriers, and such bindings, hold only for the cell that is named. Other walls of fluorites, and the niobates, hadn't been compared so. In 16 cases VASP's bindings on the same structures differed by 4% on average. Three times as many shaken copies changed none of 15 defects in AlN, HfO₂ and PbTiO₃ by over 1 meV, but shakes can miss a lower form altogether. Only fluorites can have had such starts, and the method says if they did. ", "series": ["The head-to-tail 90° wall on (101), in PbTiO₃, on its own relaxed lattice, with a defect at (0.5, 0.5, 0.5) of the non-polar parent's cell, in a supercell of 260 sites, changing the defect"], "lab_check": "No measured barrier or binding energy was found, nor any directly measured wall energy, so those are unchecked. The check on walls' widths was missed. In the main method PbTiO₃'s 90° wall has a width 2ξ of 3.5 Å, against 10 to 15 Å imaged at room temperature (65 to 77% less), and its energy of 70 mJ/m² is 40% above an estimate from those images (both as quoted in arXiv:cond-mat/0109257). Its 180° wall on SrTiO₃'s lattice goes from −90% to +90% in 1.4 cells, against 2 to 3 (arXiv:2209.01912). BaTiO₃'s 90° wall couldn't be compared, since its unstrained tetragonal phase is unstable at 0 K. PbTiO₃'s c/a is 1.086 in the main method and 1.167 in plain r²SCAN, against 1.064 at room temperature (2 and 10% more; doi:10.1107/S2052520616005114). Fe paired with an oxygen vacancy pins walls more than Nb does, as the hardening of PZT suggests (PMC5458888).", "doubts": ["Some of these results are doubtful; see the notes after them."], "frame": "The wall lies in the xy plane, with the domain A above it and B below, and a step moves it upwards, so that B grows. From the non-polar parent, A's cations are shifted against its anions towards +x, and B's towards −x, and at a 90° wall both towards +z as well. A row is a line of atoms along x.", "meanings": "The binding energy is how far the lowest of the wall's places lies below the defect deep in the domain that it prefers. It's about zero or negative for a defect that repels the wall. The highest climb is the largest rise from any place to a later one as the wall passes, where steps beyond those calculated are taken to have the clean barrier.", "binding_energy_eV": {"r²SCAN+rVV10": 0.135, "r²SCAN": 0.136, "PBEsol": 0.118, "LDA": 0.117, "HSE06": 0.147}, "energy_deep_in_B_less_that_deep_in_A_eV": {"r²SCAN+rVV10": 0.0, "r²SCAN": 0.0, "PBEsol": 0.0, "LDA": 0.0, "HSE06": 0.0}, "clean_wall's_barrier_eV": {"r²SCAN+rVV10": 0.043, "r²SCAN": 0.047, "PBEsol": 0.047}, "highest_climb_to_pass_the_defect_upwards_and_downwards_eV": {"r²SCAN+rVV10": [0.178, 0.178], "r²SCAN": [0.183, 0.183], "PBEsol": [0.165, 0.165]}, "as_the_wall_passes": {"states": ["defect deep in A", "wall 4.3 Å below the defect", "wall 2.9 Å below the defect", "wall 1.5 Å below the defect", "wall 0.1 Å below the defect", "wall 1.1 Å above the defect", "wall 2.7 Å above the defect", "wall 4.2 Å above the defect", "defect deep in B"], "energies_eV": {"r²SCAN+rVV10": [0.0, -0.051, -0.05, -0.114, -0.135, -0.041, -0.009, 0.0], "r²SCAN": [0.0, -0.051, -0.047, -0.115, -0.136, -0.038, -0.006, 0.0], "PBEsol": [0.0, -0.04, -0.031, -0.097, -0.081, -0.118, -0.025, -0.004, 0.0], "LDA": [0.0, -0.031, 0.0, -0.094, -0.117, 0.007, 0.0], "HSE06": [0.0, -0.043, -0.122, -0.148, 0.0, 0.0]}}, "in_r²SCAN+rVV10": {"clean_wall_energy_mJ_per_m2": 69, "single_domain": {"lattice_Å": {"a": 3.875, "c": 4.21}, "change_of_polarisation_as_the_wall_passes_by_Berry_phases_µC_per_cm2": 142.2}, "deep_in_A": {"Sc in place of Ti": {"distances_to_the_nearest_counter_ions_Å": [1.97, 2.06, 2.07, 2.07, 2.08, 2.44], "Bader_charge": 2.08}, "furthest_move_of_a_host_atom": "O, by 0.22 Å"}, "deep_in_B": {"Sc in place of Ti": {"distances_to_the_nearest_counter_ions_Å": [1.97, 2.06, 2.07, 2.07, 2.08, 2.44], "Bader_charge": 2.08}, "furthest_move_of_a_host_atom": "O, by 0.23 Å"}, "at_the_lowest_of_the_wall's_places": {"Sc in place of Ti": {"distances_to_the_nearest_counter_ions_Å": [2.01, 2.05, 2.06, 2.06, 2.12, 2.3], "Bader_charge": 2.09}, "furthest_move_of_a_host_atom": "O, by 0.20 Å"}}, "from_the_last_filled_level_to_the_first_empty_one_on_the_k-mesh_deep_in_A_deep_in_B_and_at_the_lowest_place_eV": {"r²SCAN+rVV10": [2.31, 2.31, 2.34], "HSE06": [3.19, 3.2, 3.24], "with_the_walls_and_no_defect": {"r²SCAN+rVV10": 2.36, "HSE06": 3.27}}, "structure_in_r²SCAN+rVV10": {"about": "The atoms within 3.9 Å of the defect at the lowest of the wall's places, in Å from it.", "atoms": ["Sc 0.000 0.000 0.000", "O -1.520 0.000 1.322", "O 1.598 0.000 1.281", "O 0.148 2.037 -0.254", "O 0.148 -2.037 -0.254", "O -1.257 0.000 -1.709", "O 1.628 0.000 -1.622", "Pb 2.704 1.938 0.170", "Pb 2.704 -1.938 0.170", "Pb -0.050 -1.964 -2.692", "Pb -0.051 1.964 -2.692", "Pb -3.000 1.913 0.177", "Pb -3.000 -1.913 0.177", "Pb 0.313 1.939 3.011", "Pb 0.313 -1.939 3.011", "Ti -2.611 0.000 2.862", "Ti -0.041 3.889 0.073", "Ti -0.041 -3.889 0.073"]}, "notes_on_the_results": {"doubts": ["The potential steps by 0.14 V at the wall, and the periodic cell distorts that, which can move this charged defect's energies by about 0.07 eV."]}, "run_times": ["r²SCAN+rVV10 relaxation of the unit cell in our DFT code, with starts or steps proposed by the learned potential PET-MAD, and its Berry phases (5 atoms): 31 s on 8 vCPUs (AMD EPYC).", "r²SCAN+rVV10 relaxations and elastic bands of a clean wall in our DFT code, with starts or steps proposed by the learned potential PET-MAD (65 atoms): 1,743 s on 8 vCPUs (AMD EPYC).", "r²SCAN+rVV10 single points in our DFT code, with a search for lower electronic states (65 atoms): 338 s on 8 vCPUs (AMD EPYC).", "r²SCAN+rVV10 relaxations of the clean wall in the defect's cell, in our DFT code, with starts or steps proposed by the learned potential PET-MAD (260 atoms): 1,475 s on 32 vCPUs (AMD EPYC).", "r²SCAN+rVV10 relaxations of the defect with the wall at one place, in our DFT code, with starts or steps proposed by the learned potential PET-MAD, 10 runs (260 atoms): 617 to 1,957 s each on 16 vCPUs (AMD EPYC, AMD EPYC 9755, Intel Xeon, Intel Xeon 6975P-C).", "r²SCAN+rVV10 relaxations in our DFT code, where the defect's forms at the wall's places differed, from each other's: 18 s on 16 vCPUs (Intel Xeon).", "r²SCAN+rVV10 single points in our DFT code, with a search for lower electronic states, 2 runs (260 atoms): 1,454 to 3,483 s each on 16 vCPUs (AMD EPYC).", "r²SCAN single points in our DFT code, with a search for lower electronic states, 2 runs (260 atoms): 1,357 to 10,208 s each on 16 vCPUs (AMD EPYC, Intel Xeon).", "PBEsol single points in our DFT code, with a search for lower electronic states, 2 runs (260 atoms): 357 to 923 s each on 16 vCPUs (AMD EPYC, Intel Xeon).", "LDA single points in our DFT code, with a search for lower electronic states, 2 runs (260 atoms): 306 to 2,619 s each on 16 vCPUs (AMD EPYC, Intel Xeon).", "HSE06 single points in our DFT code, with a search for lower electronic states (260 atoms): 188 s on one H200.", "HSE06 single points in our DFT code, with a search for lower electronic states (260 atoms): 338 s on one H100."]}